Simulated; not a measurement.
{"formula": "Sc4RuCu2Ga", "space_group": "R-3m", "property": "surface energy and work function", "of": {"face": "(1 1 -2 0)", "termination": "Sc4RuCu2Ga, with Sc4RuCu2Ga at 2.30 Å beneath it as cut"}, "method": {"name": "r²SCAN on a slab", "program": "dft", "known_error": "In our r²SCAN tests, work functions were 0.2 eV too low on average and up to 0.7 (37 faces of 16 crystals), and five elements' mean surface energies within 21% of measurement; compounds' are untested."}, "notes": ["The surface stress is rough: in our test on one face of a metal, it went from 0.8 to 1.9 N/m with the mesh and the thickness.", "The cut breaks 13.3 Sc–Cu (2.78 to 2.85 Å), 13.3 Sc–Sc (3.16 to 3.38 Å), 6.7 Cu–Ga (3.24 Å), 6.7 Ru–Cu (3.27 Å), 6.7 Sc–Ga (2.85 Å) and 6.7 Sc–Ru (2.79 Å) bonds per nm², for the two new faces together.", "The slab is bare and stoichiometric. A learned potential (PET-OMat) chose its cut and starting positions, from which r²SCAN relaxed it. A reconstruction may have been missed, and no other thickness was tried."], "values": {"surface_energy_J_per_m2": 1.48, "work_function_eV": 3.7, "tensile_surface_stress_averaged_over_directions_N_per_m": 1.7, "outer_atoms_move_out_from_slab_middle_A": {"Cu": -0.24, "Sc": {"least": 0.0, "greatest": 0.11}, "Ru": -0.26, "Ga": 0.04}}, "structure": {"cell": {"a": 4.596, "c": 22.612}, "sites": [["Sc", "6c", 0, 0, 0.1203], ["Sc", "6c", 0, 0, 0.3714], ["Ru", "3a", 0, 0, 0], ["Cu", "6c", 0, 0, 0.249], ["Ga", "3b", 0, 0, 0.5]], "relaxed_in": "r²SCAN", "starting_structure": "a calculated one from the Alexandria database", "slab": {"atoms": 40, "thickness_A": 11.5, "surface_cell": {"a": 7.96, "b": 7.99, "gamma": 70.6}}}, "ground_state": {"method": "r²SCAN", "program": "dft", "energy_above_hull_meV_per_atom": 0, "magnetic_order": "none"}, "run_times": {"this_property": ["The learned potential PET-OMat, first guess at the structure, which DFT may not use (8 atoms): 6 s on 4 vCPUs (AMD EPYC).", "The learned potential PET-OMat, screening and relaxations of candidate slabs, 3 runs (at most 112 atoms): from 33 s (1 face) to 3.0 min (15 faces) on 16 vCPUs (AMD EPYC), summing to 4.3 min.", "r²SCAN relaxation in a fixed cell, 6 runs (cell with vacuum): from 22 s (16 atoms, 64 k-points, 5 steps) to 1.9 min (48 atoms, 20 k-points, 6 steps) on 16 vCPUs, summing to 6.5 min.", "r²SCAN single point, 7 runs: from 41 s (32 atoms, 84 k-points, cell with vacuum) to 75 s (48 atoms, 42 k-points, cell with vacuum) on 16 vCPUs, summing to 6.5 min.", "r²SCAN single point, 4 runs: from 36 s (16 atoms, 144 k-points, cell with vacuum) to 84 s (8 atoms, 1,428 k-points) on 4 vCPUs (AMD EPYC), summing to 4.0 min.", "Together these used 4.9 vCPU-hours.", "These runs were for 6 cuts of its faces together."]}}